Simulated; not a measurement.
{"formula": "Sr2Pd5Ga4", "space_group": "Fmmm", "property": "Bader charges", "method": {"name": "r²SCAN, with Bader's analysis of the density", "program": "our DFT code", "known_error": "In our tests on over 100 crystals, our DFT code's and VASP's mean charges of an element differed by 0.01 e in the median, and by about 0.3 e at most, in perchlorates, where our DFT code's match a calculation with all the electrons."}, "notes": ["Sites are numbered by element in the order of the structure's list, and are given only where an element's atoms differ by 0.05 e or more.", "A Bader charge is not an oxidation state: in a salt it's usually smaller, and in an alloy it also counts how the atoms share the space.", "Our own script averages the atoms' charges, and gives any maximum of the density on a bond between two like atoms of a non-metal or metalloid to those atoms.", "Electrons between the atoms, as in an electride, count as an atom's unless the density has a maximum there."], "structure": {"cell": {"a": 5.756, "b": 9.923, "c": 15.191}, "sites": [["Sr", "8i", 0, 0, 0.3674], ["Pd", "4a", 0, 0, 0], ["Pd", "8e", 0.25, 0.25, 0], ["Pd", "8f", 0.25, 0.25, 0.25], ["Ga", "16m", 0, 0.1613, 0.1281]], "relaxed_in": "r²SCAN", "starting_structure": "a calculated one from the Alexandria database"}, "values": {"mean_charges_e": {"Sr": 1.42, "Pd": -0.75, "Ga": 0.22}, "charges_of_unlike_sites_e": {"Pd1": -0.72, "Pd2": -0.66, "Pd3": -0.84}, "mean_basin_volumes_Å3": {"Sr": 19.2, "Pd": 22.2, "Ga": 16.9}}, "ground_state": {"method": "r²SCAN", "program": "our DFT code", "energy_above_hull_meV_per_atom": 31, "magnetic_order": "none"}, "run_times": {"this_property": ["Our DFT code, r²SCAN single point with Bader charges (11 atoms, 448 k-points): 55 s on 4 vCPUs (AMD EPYC)."]}}